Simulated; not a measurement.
{"formula": "La2SnS5", "space_group": "Pbam", "property": "point defect", "of": {"defect": "Sb on Sn's site"}, "method": {"name": "DD-RSH-CAM supercell at one k-point, with the atoms held where r²SCAN left them after a search in PBEsol, and corrected for its size", "program": "VASP 6.6.1, with our DFT code for the band gap and the permittivities, and pydefect 0.10.1 for the correction", "known_error": "Seventeen donors' levels were 0.19 eV from measured ones on average, but the six deeper than 0.1 eV were 0.4 off and the worst 1.7."}, "notes": ["VASP then ran DD-RSH-CAM on three of the defect's structures and on the perfect cell, with the atoms held. Those are the states that were stable in r²SCAN or might become so, and the hybrid hasn't tested any other charge. The valence-band top is the perfect cell's highest level, moved by r²SCAN's step from its k-point to the true top, and the gap of 0.6 eV is DD-RSH-CAM's by our DFT code. These values leave out spin–orbit coupling, which hardly changes the ground state's gap. DD-RSH-CAM's share of exact exchange falls from 100% at short range to 10% at long range, which is the inverse of the crystal's electronic permittivity, and is half way between at 0.4 Å.", "Only the nearest neighbours are listed, so longer bonds may be left out."], "caution": "Some of these results are doubtful; see the notes after them.", "values": {"host_band_gap_eV": 0.64, "stable_charges": [1, 0, -1], "transition_levels": [{"charges": "+1/0", "above_valence_band_eV": 0.5, "below_conduction_band_eV": 0.14}, {"charges": "0/-1", "above_valence_band_eV": 0.58, "below_conduction_band_eV": 0.07}]}, "structure": {"cell": {"a": 7.978, "b": 11.352, "c": 4.024}, "sites": [["La", "4g", 0.0742, 0.3312, 0], ["Sn", "2b", 0, 0, 0.5], ["S", "2d", 0, 0.5, 0.5], ["S", "4g", 0.1867, 0.0697, 0], ["S", "4h", 0.1431, 0.7987, 0.5]], "relaxed_in": "r²SCAN", "starting_structure": "a calculated one from the Materials Project"}, "ground_state": {"method": "r²SCAN", "program": "our DFT code", "energy_above_hull_meV_per_atom": 0, "magnetic_order": "none"}, "notes_on_the_results": {"notes": ["Those differ slightly, which adds to the error of any difference between the runs, and can by itself fail a check.", "Charges from +1 to −1 were calculated, in a supercell of 64 atoms whose images lie 11.3 Å apart. There, at one mean-value k-point, away from Γ, VASP relaxed ten defect structures with PBEsol, and then, with r²SCAN, the best at each charge that the defect held. A relaxation stops, often at its first step in the second functional, once it is predicted to gain under 4 meV more in the first or 8 meV in the second, and that gain is counted. One that runs out of steps may have up to 50 meV left. The size correction (after Kumagai and Oba) uses a static permittivity of 22 to 27 by axis, from our DFT code's perturbation theory with r²SCAN. That functional gives this crystal a direct gap of only 0.31 eV, so the permittivity is a rough one, from a coarse k-mesh that avoids the points of high symmetry.", "As the Fermi level rises through the gap, the defect's charge goes from +1 to 0, then −1. (+1/0) lies 0.50 eV above the valence-band top and 0.14 eV below the conduction-band bottom. (0/−1) lies 0.58 eV above the valence-band top and 0.07 eV below the conduction-band bottom.", "Counting from the valence-band top, the study from r²SCAN's energies, in HSE06's gap of 0.6 eV, has (+1/0) at 0.40 eV; (0/−1) at 0.53 eV. That puts (+1/0) 0.19 eV and (0/−1) 0.06 eV below HSE06's conduction-band bottom.", "At a charge of +1, it has 6 S at 2.53 to 2.60 Å, where Sn had 6 S at 2.55 to 2.63 Å. At a charge of 0, with one unpaired electron and 78% of the atoms' spin on one Sb and six S, it has 6 S at 2.60 to 2.68 Å, where Sn had 6 S at 2.55 to 2.63 Å. At a charge of −1, it has 6 S at 2.68 to 2.74 Å, where Sn had 6 S at 2.55 to 2.63 Å.", "Not every starting structure settled in the search for a distortion that traps an electron at a charge of +1, so a lower state at a charge of 0 may have been missed.", "The charge 0 is stable by only 0.04 eV, which is within this method's error, so it may not be stable at all. The level (0/−1) lies so near the conduction-band bottom that the charge −1 may not be stable.", "The remaining notes are on the crystal's structure and ground state.", "In r²SCAN, a gap as narrow as this crystal's is often half the real one, or less."]}, "run_times": {"this_property": ["Our DFT code, r²SCAN DFPT permittivity and Born charges with their ground state (16 atoms, 120 k-points, further k-points of its own for the field's response): 93 s on 16 vCPUs (AMD EPYC).", "Our DFT code, RPA@r²SCAN dielectric matrix at one q-point with its ground state (16 atoms, 2 k-points, 1,521 empty bands, 150 eV screening cutoff): 37 s on 16 vCPUs (AMD EPYC).", "Our DFT code, DD-RSH-CAM single point (16 atoms, 48 k-points): 2.2 min on 32 vCPUs (AMD EPYC).", "Our DFT code, DD-RSH-CAM's screened stand-in single point with band energies, 2 runs (16 atoms, 48 k-points): 2.3 min (bands at 1 k-point) and 2.7 min (bands at 4 k-points) on 32 vCPUs (AMD EPYC).", "Our DFT code, r²SCAN single point (16 atoms, 24 k-points): 13 s on 4 vCPUs (AMD EPYC).", "Our DFT code, HSE06 single point with band energies, 2 runs (16 atoms, 48 k-points): 2.0 min (bands at 1 k-point) and 2.6 min (bands at 4 k-points) on 32 vCPUs (AMD EPYC).", "Our DFT code, r²SCAN single point with band energies (16 atoms, 72 k-points, bands at 4 k-points): 24 s on 4 vCPUs (AMD EPYC).", "Our DFT code, r²SCAN DFPT permittivity and Born charges with their ground state (16 atoms, 30 k-points): 2.5 min on 16 vCPUs (AMD EPYC).", "Our DFT code, r²SCAN DFPT Γ-point phonons with their ground state (16 atoms, 30 k-points): 21 min on 16 vCPUs (AMD EPYC).", "pydefect, finite-size charge corrections, 12 runs: 3 s each on 4 vCPUs (AMD EPYC), summing to 36 s.", "Its runs, timed or not, include those on the perfect crystal, and the semilocal search for the defect's structures."]}}